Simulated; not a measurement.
{"formula": "C4H8CuN2O6", "space_group": "P2_1/c", "property": "lattice thermal conductivity", "of": {"temperature_K": 600}, "method": {"name": "the phonons' Boltzmann equation with three-phonon, four-phonon and isotope scattering but none by spins, and wave-like tunnelling between branches, on forces from r²SCAN+rVV10", "program": "The DFT code, phono3py 4.13 and FourPhonon 1.3, with our own scripts for the force constants", "known_error": "In our tests near 300 K, some in PBEsol, crystals that were too anharmonic for this method or had imaginary modes came out at 0.3 to 4 times the measured value."}, "notes": ["The forces are those of the antiferromagnetic state that was calculated, at 0 K. Heat that the spins carry is left out, and so is their scattering of phonons. That scattering would lower the lattice's part, above all where the spins are disordered. In our test at 300 K, MnF₂, MnO and MnTe, and NiO and Fe₂O₃ with a U, came out at 0.7 to 1.4 times their measured conductivities, but Cr₂O₃ at 3.4 times.", "An element's sites are numbered in the order in which the structure lists them.", "Wavevectors q are in the reciprocal axes of the conventional cell.", "The remaining notes are on the crystal's structure and ground state.", "r²SCAN binds monovalent Cu in oxides too weakly against divalent Cu and the metal, by about 0.1 eV for each Cu atom in our test against measurement. So it makes Cu₂O unstable against CuO and Cu, though the real one is stable.", "Without a U, the gap in r²SCAN+rVV10 of a compound with moments on an open d shell can be several times too narrow.", "r²SCAN+rVV10 can choose the wrong magnetic order, or give one to a crystal that really has none."], "caution": "Some of these results are doubtful; see the notes after them.", "values": {"conductivity_W_per_m_K": null}, "structure": {"cell": {"a": 7.595, "b": 7.839, "c": 7.84, "beta": 112.84}, "sites": [["N", "4e", 0.3695, 0.0905, 0.7575], ["H", "4e", 0.0945, 0.7237, 0.8204], ["H", "4e", 0.2645, 0.1342, 0.6393], ["H", "4e", 0.3369, 0.0357, 0.8599], ["H", "4e", 0.4243, 0.6846, 0.8245], ["Cu", "2a", 0, 0, 0], ["C", "4e", 0.0129, 0.2054, 0.293], ["C", "4e", 0.4493, 0.623, 0.7096], ["O", "4e", 0.076, 0.2305, 0.9531], ["O", "4e", 0.0705, 0.0642, 0.2589], ["O", "4e", 0.3141, 0.5883, 0.5622]], "relaxed_in": "r²SCAN+rVV10", "starting_structure": "a measured one from the Crystallography Open Database"}, "ground_state": {"method": "r²SCAN+rVV10", "program": "dft", "energy_above_hull_meV_per_atom": 155, "magnetic_order": "antiferromagnetic"}, "notes_on_the_results": {"notes": ["The conductivity isn't settled, since at 600 K the calculated widths of its phonons are on average 70.8% of their frequencies, counting none as over 100%, and we trust this perturbation theory only up to 8%. Without four-phonon scattering, whose calculated rates are unsure once they are so high, the mean width would be 10.1%. The fitted force constants give no imaginary phonon.", "Much of the heat would pass by tunnelling between modes, which this method overestimates in a crystal of weakly bound layers, chains or molecules. The solution itself came to 3.34 W/(m K), as a mean over directions. That and the figures below may be far off, and count as no values. In our tests, crystals that were too anharmonic mostly came out at 0.4 to 0.9 times their measured conductivities, but CuI at 4 times. The force constants were fitted to the forces in 70 randomly displaced supercells, with Born charges found by perturbation theory with PBEsol+U, on the crystal as relaxed in that, with a U of 7 eV on Cu.", "By direction, the solution came to 3.40 W/(m K) along a, 1.83 along b and 4.55 along c, and its principal values are 1.83, 3.40 and 4.78. The lowest lies along b. The lowest isn't settled, since much of it is tunnelling between modes, which this method overestimates across weakly bound layers or chains.", "The heat capacity is 2.67 MJ/(m³ K). In displacements as large as classical thermal motion's, the cubic forces are 22% of the harmonic ones. The strongest bonds set that figure, which says little of a loosely held atom. Over all the modes, most of which carry little heat, the phonons' widths are on average 70.8% of their frequencies, and would be 10.1% without four-phonon scattering. Four-phonon collisions make 61% of the scattering of those that carry the heat.", "Half of the heat is carried by phonons below 309 cm⁻¹, and nine tenths below 396, in a spectrum that reaches 3462 and whose widest gap runs from 1744 to 2987. Half is carried by free paths of over 0.19 nm, in modes that hold 1.8% of the heat capacity. Half is carried by phonons that are faster than 2.1 km/s, and half by those that live longer than 0.08 ps. These medians follow whichever modes still carry the heat, so more scattering can raise them.", "By frequency, in steps of 50 cm⁻¹ from zero, the shares of the heat are 22, 7, 4, 2, 1, 11, 11, 32 and 5%, with 4% above 450. By branch, counted from the lowest at each wavevector, the first 6 carry 6, 8, 9, 2, 1 and 1%, and the other 120 together 73%.", "These are the 8 modes with the largest shares of the heat on this mesh of 125 wavevectors, each with its number of equivalent wavevectors, its frequency, speed and lifetime, and their joint share: branch 3 at q = (0, 0, 1/5), ×2, 44 cm⁻¹, 4.2 km/s, 0.24 ps, 4.4%; branch 2 at q = (0, 1/5, 1/5), ×4, 27 cm⁻¹, 2.1 km/s, 0.24 ps, 2.0%; branch 51 at q = (2/5, 1/5, −3/5), ×4, 363 cm⁻¹, 3.5 km/s, 0.11 ps, 1.6%; branch 1 at q = (0, 0, 1/5), ×2, 16 cm⁻¹, 1.8 km/s, 0.44 ps, 1.6%; branch 52 at q = (0, 2/5, 2/5), ×4, 371 cm⁻¹, 3.2 km/s, 0.13 ps, 1.5%; branch 51 at q = (1/5, 1/5, −2/5), ×4, 363 cm⁻¹, 3.2 km/s, 0.11 ps, 1.3%; branch 51 at q = (2/5, 1/5, −2/5), ×4, 363 cm⁻¹, 3.3 km/s, 0.10 ps, 1.3%; branch 51 at q = (0, 1/5, 2/5), ×4, 363 cm⁻¹, 3.3 km/s, 0.10 ps, 1.2%. The modes nearest Γ also stand for the longer waves that the mesh misses, so their shares, and those of the lowest frequencies, depend on the mesh. The four-phonon rates are sampled at random, so the lifetime and share of a mode that is scattered mostly that way can be far off.", "It would be 6% higher without four-phonon scattering, the same with one isotope of each element, and the same by relaxation times, which treat every collision as resisting the flow. Tunnelling between modes gives 99% of it, or 3.3 W/(m K), which is left out of the shares of the heat above. In grains of 100 nm, whose walls scatter every phonon, it is 3.34 W/(m K), or 100% as much. That includes 3.3 W/(m K) of tunnelling, which was calculated again with the walls' scattering added to the modes' widths. Of the heat in those grains, tunnelling aside, half is carried below 309 cm⁻¹ and nine tenths below 396, and the lowest three branches carry 23%. Tunnelling isn't calculated again for the mean values without four-phonon scattering and with one isotope of each element, but is held at 3.3 W/(m K).", "By the fitted force constants, the lowest optical mode at Γ is 53 cm⁻¹, with 58% of its kinetic energy on O (32% on O3 and 15% on O1) and 30% on C (18% on C2 and 12% on C1); and the lowest mode of the waves that double the cell, at q = (1/2, 0, 0), is 19 cm⁻¹, moving the atoms mostly along b, with 46% of its kinetic energy on O (18% on O3 and 15% on O1), 30% on Cu and 14% on C (12% on C1). Under 40 cm⁻¹ the fit can be off by tens of cm⁻¹, and can hide a weak instability. A mode can be low because its atoms are heavy, so these shares needn't show which atom is held most loosely.", "At 600 K its phonons are strongly damped. Heat then also shifts their frequencies, which is left out, and can change the value by a third or more. The widths and the four-phonon share may be too high, and the conductivity too low, since the crystal has stiff bonds, with phonons up to 3462 cm⁻¹, and where such bonds swing, as in a molecular ion, this method can overstate four-phonon scattering. Hydrogen's zero-point motion is large, and its effect on the force constants is left out. In our test, r²SCAN gave LiH 1.5 times its measured conductivity, and NaH 3 times a pressed pellet's.", "In its harmonic spectrum, by frozen waves, a mode at Γ or on the zone's boundary is too soft, beside the calculation's noise, to be sure of its frequency or that it's real."]}, "run_times": {"this_property": ["Drawing of randomly displaced supercells: 7 s on 4 vCPUs (AMD EPYC).", "r²SCAN+rVV10 single point, 74 runs (spin-polarised): from 16 s (126 atoms, 6 k-points) to 3.3 min (210 atoms, 2×2×2 k-mesh) on 16 vCPUs, summing to 72 min.", "PBEsol+U single point, 2 runs (42 atoms, 3×3×3 k-mesh, spin-polarised): 7 to 20 s each on 16 vCPUs.", "PBEsol+U search for the lowest filling of the orbitals (42 atoms, 6 k-points, spin-polarised, light settings): 23 s on 4 vCPUs (Intel Xeon).", "PBEsol+U relaxation, 2 runs (42 atoms, spin-polarised): 26 s (90 k-points, 2 steps) and 84 s (3×3×3 k-mesh, 12 steps) on 16 vCPUs.", "PBEsol+U single point with band energies, 2 runs (42 atoms, 90 k-points, spin-polarised): 54 s (bands at 59 k-points) and 77 s (bands at 107 k-points) on 16 vCPUs (Intel Xeon).", "PBEsol+U DFPT permittivity and Born charges with their ground state (42 atoms, 32 k-points, further k-points of its own for the field's response, spin-polarised): 73 s on 16 vCPUs (AMD EPYC).", "phono3py and FourPhonon, phonon Boltzmann transport with three-phonon scattering and randomly sampled four-phonon processes, after a fit of force constants to given forces (42 atoms, 125 three-phonon q-points): 18 min on 16 vCPUs (AMD EPYC).", "Together these used 26 vCPU-hours."]}}